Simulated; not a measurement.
{"formula": "LiNiNpS3", "space_group": "P2_1/m", "property": "orbital make-up of the electronic states", "method": {"name": "r²SCAN, with Löwdin's projections of the states", "program": "our DFT code", "known_error": "In our tests on 61 crystals, our DFT code and VASP agreed within 0.05 eV on a centre and 1 point on a share nine times in ten, but another choice of orbitals often changes a share by 10 to 60% of itself, and typically moves a centre by 0.1 eV, or by 0.3 for an early metal's d and 0.7 for a metal's p."}, "notes": ["Our DFT code projects the states on free atoms' orbitals, made orthogonal by Löwdin's method, and our own script averages over energy, so counts and shares are approximate.", "A shell's centre is the mean energy of the middle 80% of its filled states, over all its element's atoms, and its marks are the means around their 10% and 90% points. Its count includes its share of the bonds, so a formally empty shell has one too.", "Energies are from the Fermi level, and states are counted down to −12 eV, or −17 for Np 6d and S 3p. A shell may have gaps between its marks, so its centre is a mean and needn't be a level. Weight in a distant band can pull a mark far out, and the centre too.", "In reality the 5f states of Np are much changed by spin–orbit coupling and by correlation, which are left out, so their figures are only a rough guide.", "Densities of states are of both spins, and are converged to about 5%, except beside narrow peaks and in dips. Those at the Fermi level are averaged over about 0.1 eV, so beside a steep edge they take in its tail.", "The rest of the states lies in shells that aren't named, such as most elements' outer s, or in no orbital, as between the atoms. Most metals' empty p shells aren't projected on, so their neighbours' counts and shares take in part of that weight.", "The d shell of Np is wide enough to take in part of the neighbours' states, so its weight in the filled states and at the Fermi level can be too high.", "The remaining notes are on the crystal's structure and ground state.", "A partly filled 5f shell has several states in r²SCAN, and a calculation can end in one that is up to 0.1 eV per atom above the lowest, with another gap and another ranking of the magnetic orders.", "The ground state's moments on neptunium are the spins alone, without the orbital moments that spin–orbit coupling brings. The real moments on neptunium, and their order, may be quite different, or they may vanish.", "r²SCAN puts the filled 5f levels of neptunium too high and the empty ones too low, which can close a gap.", "Without a U, r²SCAN can turn an insulating sulfide or selenide with moments into a metal, as r²SCAN did GaV₄S₈ in our tests, though most such metals had no gap in HSE06 either.", "r²SCAN can give a metal moments that are too large, or that the real one lacks, and can choose the wrong order."], "caution": "The crystal's structure or ground state is in some doubt; see the notes after the results.", "values": {"filled_shells": {"Ni 3d": {"electrons_per_atom": 8.6, "centre_eV": -2.31, "lower_mark_eV": -4.5, "upper_mark_eV": -0.8}, "Np 6d": {"electrons_per_atom": 2.2, "centre_eV": null, "lower_mark_eV": null, "upper_mark_eV": -1.6}, "Np 5f": {"electrons_per_atom": 4.1, "centre_eV": -0.85, "lower_mark_eV": -2.6, "upper_mark_eV": -0.4}, "S 3p": {"electrons_per_atom": 4.7, "centre_eV": -3.44, "lower_mark_eV": -5.0, "upper_mark_eV": -1.5}}, "states_at_the_fermi_level_per_eV_per_atom": 0.37, "mean_states_per_eV_per_atom_in_ranges_from_the_fermi_level": {"−1.5 to 0 eV": 0.92, "−0.3 to 0 eV": 0.37, "0 to 0.3 eV": 0.22, "0 to 1.5 eV": 0.43}, "shares_at_the_fermi_level_percent": {"Np 5f": 43, "Ni 3d": 28, "S 3p": 24, "Np 6d": 3, "the rest": 2}, "states_at_the_fermi_level_per_eV_per_atom_of_its_element": {"Ni 3d": 0.62, "Np 6d": 0.062, "Np 5f": 0.95, "S 3p": 0.17}}, "structure": {"cell": {"a": 7.531, "b": 3.851, "c": 9.026, "beta": 100.31}, "sites": [["Li", "2e", 0.1577, 0.25, 0.1347], ["Ni", "2e", 0.0798, 0.25, 0.5841], ["Np", "2e", 0.6666, 0.25, 0.1736], ["S", "2e", 0.0788, 0.25, 0.8384], ["S", "2e", 0.6024, 0.25, 0.8578], ["S", "2e", 0.7864, 0.25, 0.4705]], "relaxed_in": "r²SCAN", "starting_structure": "a calculated one from the Alexandria database"}, "ground_state": {"method": "r²SCAN", "program": "our DFT code", "energy_above_hull_meV_per_atom": 68, "magnetic_order": "antiferromagnetic", "kind_of_order_is_decided_in_this_method": false}, "notes_on_the_results": {"notes": ["Part of Np 6d lies far down, among the s bands, which pull its lower mark down to −13.0 eV, and can pull its centre too, which comes out at −4.90 eV, so neither is given as a value.", "Within 1.5 eV of the Fermi level the density of states, per eV and atom and averaged over about 0.1 eV, is highest (1.57) at −0.75 eV. It stays above half of that from −1.43 to −0.38 eV. Within 1.5 eV of the Fermi level it is lowest (0.12) at +0.30 eV.", "The remaining notes are on the crystal's structure and ground state.", "The magnetic order is undecided, since the lowest states are too close to rank with confidence."]}, "run_times": {"this_property": ["Our DFT code, r²SCAN single point with density of states (24 atoms, 108 k-points, 714-point k-mesh for the density of states, spin-polarised): 14 min on 16 vCPUs (Intel Xeon)."]}}